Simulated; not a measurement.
{"defect": "F in place of O", "place": "7.3 Å from the electrode's outer plane at interface 1, in the monoclinic ZrO₂", "stack": "monoclinic ZrO₂(010) between TiN(001) electrodes with 5.5 more O per nm²", "series": ["F in place of O, in a stack of monoclinic ZrO₂(010) between TiN(001) electrodes with 5.5 more O per nm², by its depth"], "model": "The clean cell has 300 atoms and an area of 108 Å², with sides of 10.7 and 10.8 Å. It repeats the electrode and the oxide with no vacuum, so it's a shorted capacitor with two interfaces, whose outer planes of metal are 22.0 Å apart. The electrode is 5 atomic planes of rock-salt TiN(001). It's strained by +3.3% and −2.3% in the plane, to fit the oxide, which has r²SCAN's lattice. The oxide has 6 O atoms beyond its formula for each interface. From interface 1 to 2, its planes of 8 cations have 14, 16, 16, 16, 16, 16, 16 and 14 O atoms before, between and after them. The learned potential PET-MAD annealed its faces from 2200 K, with springs that kept the electrode whole and the layers from mixing. r²SCAN took the lowest of 3 such stacks, tried 14 local disturbances on it (none of the last round lowered it by over 0.06 eV), and relaxed its atoms and period. It is one model, and a real interface has many structures.", "method": "Plane-wave PAW DFT, with waves that fade out about a cutoff of 510 eV and end at 561, a shifted 2×2×1 k-mesh and 0.2 eV of Gaussian smearing, extrapolated to none. The meta-GGA r²SCAN and the screened hybrid HSE06 each relaxed all the atoms, and the meta-GGA LAK is a single point on r²SCAN's structures. Each functional's last run had a search for lower electronic states, and a free spin unless a note says otherwise. A hybrid gives the oxide the widest gap of these, and is the least suited to the metal. The learned potential PET-MAD relaxed 13 starts at this site. r²SCAN relaxed 2 of the resulting forms, and then the lowest with its ions moved as for a higher and a lower charge. HSE06 began from r²SCAN's lowest, from any near rival of another charge, and with those moves if a level lay near the Fermi level. Before r²SCAN's lowest form was chosen, another learned potential relaxed 64 distortions of the best so far, which gave no new form to try. The lattice is the clean stack's. Every formation energy includes r²SCAN's step to a 4×4×1 mesh, which is +0.06 eV. The oxide's band edges are its bulk's in the same functional, lined up by the potential at its inner atoms. The cell is neutral, so any charge on the defect comes from the electrodes, whose Fermi level sets it. Every value is for this cell's 9.2 × 10¹³ defects per cm², with no correction to a lone defect. Inside the oxide that density favours smaller charges, lowers a positive defect's levels and raises a negative one's. No value has vibrations or temperature.", "known_errors": "Against 10 measured barriers for electrons, in stacks with stoichiometric interfaces, HSE06 was 1.34 eV off on average (42% of their size), mostly too low. That failed our check, as it did no better between like cases than predicting no change. Against 8 measured barriers for electrons, in stacks with oxidised interfaces, HSE06 was 0.80 eV off on average (25% of their size), mostly too low. That failed our check, as it did no better between like cases than predicting no change. A defect's shift of the barrier had the measured sign in 9 of 9 cases in HSE06, as a median over sites, though 7 of those medians were under 0.1 eV. No formation energy or size of a shift was checked. Where this model's barriers differ from a real gate's, a defect inside the oxide can take another charge there, and its energy differs by about its charge times that. In r²SCAN, doubling the cell's area (at one k-point) lowered the formation energies of charged defects inside the oxide by 0.07 to 0.21 eV in HfO₂ (four cases, averaging 3.5% of their mean size) and by 0.4 to 0.5 eV in SiO₂ (three, 23%). It moved two in amorphous Al₂O₃ by −0.1 and +0.7 eV, the second of which had rebuilt the small cell's glass, and two at an interface by up to 0.06 eV. A harder search, from other random starts, agreed within 0.02 eV in 22 of 23 sampled cases, and lowered one O vacancy in a glass by 1.4 eV (23%). Both used only PET-MAD. Further starts from another learned potential lowered 5 of 50 cases by over 0.1 eV, by a median of 0.4 eV (19%) and up to 4.8, and the method says whether this case had those. No search annealed, so a lower form can still be missed, above all in a glass.", "conventions": "A formation energy exchanges atoms with F₂ molecules and O₂ molecules. Edges and peaks count from the Fermi level, and the near atoms' places from the defect, with z rising through the oxide from interface 1 to 2. The barrier runs from the Fermi level to the oxide's conduction edge, and HSE06's is for its own relaxed stack. The bands' shift fades towards a far electrode because the two are shorted. A peak is one in the density of Kohn–Sham states on the oxide's atoms near the defect, between −5 and +2.8 eV, and isn't a charge transition level. An orbital of both spins that lay wholly on those atoms would count as two states. The defect's charge state counts from the clean site, and is inferred from the count of electrons, the spin and the electrode's gain of Bader electrons, where those agree. Other charge states are given if they were found within 0.7 eV in r²SCAN, or 0.35 in HSE06. The electrode's gain is a tenth to four fifths of the charge, since the oxide's polarisation offsets part of it, and its outer layer can take part.", "the_site_in_the_clean_stack_in_r²SCAN": [{"atom": "O173", "bonds_angstrom": ["Zr 2.05", "Zr 2.08", "Zr 2.16"], "bader_charge": -1.32}], "formation_energy_eV": {"HSE06": -0.29, "LAK": -0.42, "r²SCAN": -0.37}, "inferred_charge_state": {"HSE06": "+1", "LAK": "+1", "r²SCAN": "+1"}, "electron_barrier_of_the_clean_interface_eV": {"HSE06": 1.65, "LAK": 1.42, "r²SCAN": 1.39}, "agreement_of_the_functionals": {"formation_energy": "the same sign in all, with a spread of 0.13 eV, or 36% of its mean size"}, "relaxed_structure": {"HSE06": {"bonds_angstrom": {"F301": {"Zr181": 2.17, "Zr158": 2.24, "Zr177": 2.31}}, "largest_move_of_a_host_atom_angstrom": {"within 5 Å": 0.18, "beyond": 0.09}, "near_atoms_angstrom": {"F301": [0.0, 0.0, 0.0], "Zr181": [0.07, 1.74, 1.3], "Zr158": [1.08, -1.23, -1.53], "Zr177": [-1.75, -1.23, 0.87], "O168": [-0.43, -2.42, -0.34], "O185": [-1.59, 0.54, 1.94], "O162": [2.56, -0.08, -0.59], "O161": [-2.65, -0.13, -0.57], "O165": [-1.33, 2.49, -0.24], "O170": [1.31, 2.56, -0.26], "O198": [1.03, 0.55, 2.65], "O150": [1.05, 0.52, -2.65], "O194": [-0.29, -2.06, 2.32], "O172": [2.22, -2.6, -0.32], "Zr153": [-2.56, 1.52, -1.77], "O137": [-1.49, 0.5, -3.15], "O146": [-0.23, -2.18, -2.92]}}, "r²SCAN": {"bonds_angstrom": {"F301": {"Zr181": 2.17, "Zr158": 2.23, "Zr177": 2.31}}, "largest_move_of_a_host_atom_angstrom": {"within 5 Å": 0.17, "beyond": 0.08}}}, "electrons": {"HSE06": {"oxide_edges_nearest_the_defect_in_the_clean_stack_eV": {"valence": -3.54, "conduction": 1.67}, "those_edges_as_the_layer_of_defects_shifts_them_eV": {"valence": -3.76, "conduction": 1.45}, "peaks_that_it_adds_in_that_gap": "none found", "bader_electrons_gained_by_the_electrode": 0.38, "bader_charges": {"F301": -0.82, "Zr181": 2.73, "Zr158": 2.75, "Zr177": 2.74}, "their_changes_from_the_clean_stack": {"Zr181": 0.0, "Zr158": 0.02, "Zr177": 0.0}, "spin_on_the_near_atoms_muB": 0.0, "shift_of_the_oxide's_bands_eV_by_distance_from_that_interface": {"4 Å": -0.15, "8 Å": -0.23, "12 Å": -0.2, "15 Å": -0.13, "18 Å": -0.06}}, "LAK": {"oxide_edges_nearest_the_defect_in_the_clean_stack_eV": {"valence": -2.83, "conduction": 1.46}, "those_edges_as_the_layer_of_defects_shifts_them_eV": {"valence": -3.06, "conduction": 1.23}, "peaks_that_it_adds_in_that_gap": "none found", "bader_electrons_gained_by_the_electrode": 0.37, "bader_charges": {"F301": -0.82, "Zr181": 2.73, "Zr158": 2.74, "Zr177": 2.73}, "their_changes_from_the_clean_stack": {"Zr181": 0.0, "Zr158": 0.01, "Zr177": 0.0}, "spin_on_the_near_atoms_muB": 0.0, "shift_of_the_oxide's_bands_eV_by_distance_from_that_interface": {"4 Å": -0.16, "8 Å": -0.24, "12 Å": -0.21, "15 Å": -0.14, "18 Å": -0.07}}, "r²SCAN": {"oxide_edges_nearest_the_defect_in_the_clean_stack_eV": {"valence": -2.72, "conduction": 1.43}, "those_edges_as_the_layer_of_defects_shifts_them_eV": {"valence": -2.96, "conduction": 1.19}, "peaks_that_it_adds_in_that_gap": "none found", "bader_electrons_gained_by_the_electrode": 0.37, "bader_charges": {"F301": -0.81, "Zr181": 2.69, "Zr158": 2.7, "Zr177": 2.69}, "their_changes_from_the_clean_stack": {"Zr181": 0.0, "Zr158": 0.02, "Zr177": 0.0}, "spin_on_the_near_atoms_muB": 0.0, "shift_of_the_oxide's_bands_eV_by_distance_from_that_interface": {"4 Å": -0.16, "8 Å": -0.24, "12 Å": -0.21, "15 Å": -0.14, "18 Å": -0.07}}}, "run_times": ["search of the defect's forms with the learned potential PET-MAD (300 atoms): 157 s on 16 vCPUs (AMD EPYC).", "relaxation with r²SCAN (300 atoms): 106 s on 16 vCPUs (AMD EPYC).", "single point with r²SCAN, 2 runs (300 atoms): 220 to 576 s each on 32 vCPUs (AMD EPYC).", "relaxation with r²SCAN, 4 runs (300 atoms): 608 to 818 s each on 32 vCPUs (AMD EPYC 9755).", "relaxations with a learned potential, and not DFT (300 atoms): 11 s on one shared H100.", "single point with r²SCAN, 2 runs (300 atoms): 18 to 49 s each on one H100.", "single point with HSE06 (300 atoms): 459 s on one H200.", "relaxation with HSE06 (300 atoms): 44 s on one H200.", "single point with HSE06, 2 runs (300 atoms): 235 to 274 s each on one H100.", "relaxation with HSE06 (300 atoms): 58 s on one H100.", "single point with LAK (300 atoms): 577 s on 32 vCPUs (AMD EPYC).", "single point with LAK (300 atoms): 50 s on one H100."]}